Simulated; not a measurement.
{"formula": "K2(SH)I", "space_group": "P2_1/m", "property": "electric field gradients and quadrupole couplings", "method": {"name": "r²SCAN+rVV10", "program": "dft", "known_error": "In our tests on 74 crystals, 83 quadrupole couplings of various elements lay typically 10% from the measured ones, and within 25% four times in five, though small ones can be far off."}, "notes": ["The gradients are for atoms at rest. Vzz is the tensor's principal value of largest size. A coupling is the size of eQVzz/h, for the isotope's tabulated quadrupole moment Q (Stone, IAEA, INDC(NDS)-0833, 2021). A site's number counts its element's sites in the structure's order.", "Spin–orbit coupling is left out, which can move the gradients at and beside I. In our tests it moved some heavy elements' by next to nothing, and Bi's in Bi₂Se₃ by over half.", "Our tests had no ²H.", "The remaining notes are on the crystal's structure and ground state.", "The gap in r²SCAN+rVV10 is typically 20 to 30% too narrow, by our tests."], "caution": "Some of these results are doubtful; see the notes after them.", "values": {"sites": {"K1": {"Vzz_1e21_V_per_m2": 0.27, "asymmetry": 0.92, "isotope": "39K", "quadrupole_coupling_size_MHz": 0.398, "highest_NQR_line_MHz": 0.225}, "K2": {"Vzz_1e21_V_per_m2": 0.96, "asymmetry": 0.41, "isotope": "39K", "quadrupole_coupling_size_MHz": 1.4, "highest_NQR_line_MHz": 0.722}, "H": {"Vzz_1e21_V_per_m2": 2.25, "asymmetry": 0.0, "isotope": "2H", "quadrupole_coupling_size_MHz": 0.155, "highest_NQR_line_MHz": 0.117}, "S": {"Vzz_1e21_V_per_m2": 19.4, "asymmetry": 0.04, "isotope": "33S", "quadrupole_coupling_size_MHz": 32.5, "highest_NQR_line_MHz": 16.2}, "I": {"Vzz_1e21_V_per_m2": -1.64, "asymmetry": 0.13, "Vzz_axis": "at 33° to its shortest bond (to K)", "isotope": "127I", "quadrupole_coupling_size_MHz": 27.2, "highest_NQR_line_MHz": 8.15}}}, "structure": {"cell": {"a": 6.817, "b": 4.916, "c": 9.201, "beta": 98.22}, "sites": [["K", "2e", 0.2151, 0.25, 0.3529], ["K", "2e", 0.2635, 0.25, 0.9022], ["H", "2e", 0.6308, 0.25, 0.7569], ["S", "2e", 0.7682, 0.25, 0.8777], ["I", "2e", 0.7205, 0.25, 0.3706]], "relaxed_in": "r²SCAN+rVV10", "starting_structure": "a calculated one, made by putting other elements into a structure from the Materials Project or the Crystallography Open Database and relaxing it with the learned potential PET-OMat"}, "ground_state": {"method": "r²SCAN+rVV10", "program": "dft", "energy_above_hull_meV_per_atom": 5, "magnetic_order": "none"}, "notes_on_the_results": {"notes": ["By Löwdin's projections, I's p orbital along the axis of Vzz holds 1.91 electrons, and the two across it 1.91 each on average. These counts move charge from anions to cations, so they compare only between sites with like neighbours, and to about 0.03 electron. In our tests an imbalance of under 0.2 electron followed the gradient poorly.", "Where the asymmetry is near 1, Vzz's sign and axis say little.", "The remaining notes are on the crystal's structure and ground state.", "The crystal's relaxation moved far from the starting structure."]}, "run_times": {"this_property": ["r²SCAN+rVV10 single point with electric field gradients (10 atoms, 120 k-points): 29 s on 4 vCPUs (Intel Xeon).", "r²SCAN+rVV10 single point (10 atoms, 120 k-points): 36 s on 4 vCPUs (Intel Xeon).", "Together these used 4.3 vCPU-minutes."]}}